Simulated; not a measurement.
{"formula": "Ba3Th2NpN6", "space_group": "C2/m", "property": "band gap", "method": {"name": "HSE06, without phonons or spin–orbit coupling", "program": "dft", "known_error": "In our tests HSE06 left no gap in two magnets that are measured to have one of about 1 eV or more."}, "notes": ["The calculation keeps the crystal's symmetry, so it could miss a gap that needs orbitals or charges to order, or atoms to pair.", "The remaining notes are on the crystal's structure and ground state.", "A partly filled 5f shell has several states in r²SCAN, and a calculation can end in one that is up to 0.1 eV per atom above the lowest, with another gap and another ranking of the magnetic orders. In our tests, r²SCAN's volumes for metals with moments on uranium, plutonium or americium ran from 6% too small to 15% too large.", "The ground state's moments on neptunium are the spins alone, without the orbital moments that spin–orbit coupling brings. The real moments on neptunium, and their order, may be quite different, and in many such metals they vanish.", "DFT can miss strong correlation in the 5f bands of neptunium, so the real states at the Fermi level may be quite different.", "r²SCAN can give a metal moments that are too large, or that the real one lacks, and can choose the wrong order."], "caution": "The crystal's structure or ground state is in some doubt; see the notes after the results.", "structure": {"cell": {"a": 6.44, "b": 11.032, "c": 6.763, "beta": 108.52}, "sites": [["Ba", "2a", 0, 0, 0], ["Ba", "4g", 0, 0.3348, 0], ["Th", "4h", 0, 0.1645, 0.5], ["Np", "2d", 0, 0.5, 0.5], ["N", "4i", 0.2363, 0, 0.6947], ["N", "8j", 0.2125, 0.348, 0.6779]], "relaxed_in": "r²SCAN", "starting_structure": "a calculated one from the Alexandria database"}, "values": {"band_gap_eV": 0.0}, "ground_state": {"method": "r²SCAN", "program": "dft", "energy_above_hull_meV_per_atom": 26, "band_gap_eV": 0.0, "band_gap_with_spin_orbit_eV": 0.0, "magnetic_order": "antiferromagnetic", "kind_of_order_is_decided_in_this_method": false}, "notes_on_the_results": {"notes": ["The remaining notes are on the crystal's structure and ground state.", "The magnetic order is undecided, since the lowest states are too close to rank with confidence."]}, "run_times": {"this_property": ["HSE06 single point with band energies (24 atoms, 40 k-points, bands at 11 k-points, spin-polarised): 35 min on 32 vCPUs (Intel Xeon).", "PBEsol+U single point, 3 runs (24 atoms, 8 k-points, spin-polarised): 47 s to 9.4 min each on 4 vCPUs (Intel Xeon), summing to 11 min.", "PBEsol+U search for the lowest filling of the orbitals (24 atoms, 8 k-points, spin-polarised, light settings): 9.2 min on 4 vCPUs (Intel Xeon).", "HSE06 single point with band energies, with its SCF unconverged, 2 runs (24 atoms, 40 k-points, bands at 11 k-points, spin-polarised): 7.6 to 9.6 min each on 32 vCPUs (Intel Xeon).", "Together these used 29 vCPU-hours."]}}